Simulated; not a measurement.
{"formula": "Sr3In2O6", "space_group": "I4/mmm", "property": "band gap", "method": {"name": "HSE06, without phonons or spin–orbit coupling, but for the values that name the coupling", "program": "dft", "known_error": "In our tests on 31 oxides and halides of Zn, Cd, Ga, In, Ge, Sn or Sb, HSE06's gap was nearly always narrower than the measured one, by 0.55 eV on average."}, "notes": ["Coordinates of k are in the reciprocal axes of the conventional cell."], "structure": {"cell": {"a": 4.12, "c": 20.378}, "sites": [["Sr", "2a", 0, 0, 0], ["Sr", "4e", 0, 0, 0.1828], ["In", "4e", 0, 0, 0.3997], ["O", "4e", 0, 0, 0.2984], ["O", "8g", 0, 0.5, 0.0806]], "relaxed_in": "r²SCAN", "starting_structure": "a calculated one from the Open Quantum Materials Database"}, "values": {"band_gap_eV": 2.23, "gap_type": "indirect", "valence_top_at": "zone-boundary point k = (0.5, 0.5, 0.5)", "conduction_bottom_at": "Γ", "least_direct_gap_eV": 3.16, "least_direct_gap_at": "Γ", "band_gap_with_spin_orbit_eV": 2.23}, "ground_state": {"method": "r²SCAN", "program": "dft", "energy_above_hull_meV_per_atom": 81, "band_gap_eV": 1.45, "magnetic_order": "none"}, "notes_on_the_results": {"notes": ["Spin–orbit coupling doesn't change the gap in r²SCAN on this structure, and so is taken not to change HSE06's."]}, "run_times": {"this_property": ["HSE06 single point with band energies (11 atoms, 147 k-points, bands at 2 k-points): 28 s on 16 vCPUs (Intel Xeon).", "r²SCAN+SOC single point with band energies (11 atoms, 64 k-points, with a search for the band edges over many further k-points): 12 s on 16 vCPUs (AMD EPYC).", "Together these used 11 vCPU-minutes.", "Of these, the runs added for a study of the band edges with spin–orbit coupling (methods run: r²SCAN+SOC) used 3.2 vCPU-minutes.", "A calculation may also rest on runs that weren't added for it."]}}